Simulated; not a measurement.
{"formula": "Rb2ScTe3O12", "space_group": "R-3m", "property": "relaxed structure and formation energy", "method": {"name": "r²SCAN", "program": "our DFT code", "known_error": "On oxides and halides in our tests, it missed measured formation enthalpies by 0.07 eV per atom and volumes by 1% on average. Its competing phases and elements may have used any of our builds. Put on one zero, their energies agreed within 0.13 meV per atom in nine of ten, but about one magnetic run in fifty ended in another state."}, "notes": ["A learned potential took the relaxation's first steps, and DFT finished it. No distortion of lower symmetry was looked for, except any that an order of spins or orbitals brings, so the crystal may be unstable against one.", "The values with spin–orbit coupling rest on a further run, with no atom moved and the spins started along c. All the others leave it out. In our tests on six compounds, our DFT code and VASP differed by 0.01 eV per atom on average in the coupling's effect on the formation energy.", "The hull is built from a list of measured and predicted phases of these elements, in the same method. Most of those were relaxed by a learned potential and then loosely by DFT, which in a few left the potential's cell as it was.", "In our tests the cohesive energies of 22 transition metals missed by 0.4 eV per atom on average, and a compound carries its elements' errors in proportion.", "The states at the Fermi level are averaged over about 0.1 eV.", "A label such as O1 counts that element's sites, in the structure's order.", "The formation energy is relative to bcc Rb, hcp Sc (ferromagnetic in r²SCAN, unlike the real metal; the moments lower that metal by about 40 meV per Sc atom), trigonal Te and O₂ molecules.", "Our list of phases has no other structure of this formula, so none was compared.", "Without a U, r²SCAN can turn an insulating oxide or halide with moments into a metal.", "r²SCAN can give a metal moments that are too large, or that the real one lacks, and can choose the wrong order."], "caution": "Some of these results are doubtful; see the notes after them.", "structure": {"cell": {"a": 7.261, "c": 17.925}, "sites": [["Rb", "6c", 0, 0, 0.3731], ["Sc", "3a", 0, 0, 0], ["Te", "9d", 0.5, 0, 0.5], ["O", "18h", 0.1316, 0.8684, 0.187], ["O", "18h", 0.1368, 0.8632, 0.935]], "relaxed_in": "r²SCAN", "before_relaxation": {"source": "a calculated one from the Alexandria database", "space_group": "R-3m", "cell": {"a": 7.357, "c": 18.116}, "sites": [["Rb", "6c", 0, 0, 0.3724], ["Sc", "3a", 0, 0, 0], ["Te", "9d", 0.5, 0, 0.5], ["O", "18h", 0.1326, 0.8674, 0.1884], ["O", "18h", 0.1364, 0.8636, 0.9353]]}}, "values": {"formation_energy_eV_per_atom": -1.607, "energy_above_hull_meV_per_atom": 6, "cohesive_energy_eV_per_atom": 4.19, "band_gap_eV": 0.0, "states_at_fermi_level_per_eV_per_atom": 0.3, "unenhanced_sommerfeld_coefficient_mJ_per_K2_per_mol_of_atoms": 0.71, "density_g_per_cm3": 4.81, "volume_Å3_per_atom": 15.16, "magnetic_order": "ferromagnetic", "kind_of_order_is_decided_in_this_method": false, "net_moment_μB_per_formula_unit": 1.0, "formation_energy_with_spin_orbit_eV_per_atom": -1.595, "band_gap_with_spin_orbit_eV": 0.0, "states_at_fermi_level_with_spin_orbit_per_eV_per_atom": 0.3, "dimensions_of_bonding": 3, "is_polar": false, "nearest_neighbours_Å": {"Te–O": 1.86, "Sc–O": 2.08, "Rb–O": 3.1}, "neighbours": {"Rb": "6 O (3 at 3.10 and 3 at 3.18 Å) [RbO₆ octahedron; 12 more O at 3.66 to 3.72 Å]", "Sc": "6 O at 2.08 Å [ScO₆ octahedron]", "Te": "6 O (2 at 1.86 and 4 at 1.95 Å) [TeO₆ octahedron, angles 85 to 95°]", "O1": "2 Te at 1.95 Å (137° apart) and 1 Rb at 3.18 Å", "O2": "1 Te at 1.86 Å, 1 Sc at 2.08 Å (Te–O–Sc 136°) and 1 Rb at 3.10 Å"}, "lowest_mixture_of_other_formulas": [{"formula": "Rb2Te2O7", "space_group": "Pbam", "share_of_atoms": 0.458, "formation_energy_eV_per_atom": -1.35, "structure_is_by_analogy": true}, {"formula": "RbTe2O6", "space_group": "C2/m", "share_of_atoms": 0.25, "formation_energy_eV_per_atom": -1.272, "structure_is_by_analogy": true}, {"formula": "Sc2TeO6", "space_group": "P321", "share_of_atoms": 0.25, "formation_energy_eV_per_atom": -2.696, "structure_is_from": "the Materials Project"}, {"formula": "O2", "space_group": "C2/m", "share_of_atoms": 0.042, "formation_energy_eV_per_atom": -0.028, "structure_is_from": "the Materials Project"}], "energy_above_that_mixture_meV_per_atom": 6}, "notes_on_the_results": {"notes": ["Through its 6 O, Sc shares corners with 6 Te. Through its 6 O, Te shares corners with 2 Sc and 4 Te (Te–O–Te 137°). That count leaves out Rb.", "The relaxed crystal is itself among the listed phases, one from Alexandria.", "The magnetic order is undecided, since the lowest states are too close to rank with confidence.", "Its Fermi level lies about 0.2 eV below a gap of about 2.4 eV, with 1 hole between them for every 18 atoms."]}, "run_times": {"relaxation_and_ground_state": ["The learned potential PET-MAD, first guess at the structure, which DFT may not use (18 atoms): 15 s on 4 vCPUs (Intel Xeon).", "Our DFT code, r²SCAN single point, 5 runs (18 atoms): from 9 s (4×4×4 k-mesh, light settings) to 20 s (4×4×4 k-mesh, spin-polarised, light settings) on 4 vCPUs (Intel Xeon), summing to 66 s.", "Our DFT code, r²SCAN single point, 7 runs: from 6 s (18 atoms, 7×7×7 k-mesh) to 15 s (18 atoms, 4×4×4 k-mesh, spin-polarised, light settings) on 16 vCPUs, summing to 78 s.", "Our DFT code, r²SCAN relaxation, 3 runs (18 atoms): from 6 s (5×5×5 k-mesh, 3 steps) to 17 s (7×7×7 k-mesh, 3 steps) on 16 vCPUs (Intel Xeon), summing to 39 s.", "Our DFT code, r²SCAN single point with band energies, 3 runs (18 atoms, 7×7×7 k-mesh, spin-polarised): from 18 s (bands at 101 k-points) to 28 s (bands at 18 k-points) on 16 vCPUs (Intel Xeon), summing to 73 s.", "Our DFT code, r²SCAN single point with density of states (18 atoms, 4×4×4 k-mesh, 8×8×8 k-mesh for the density of states, spin-polarised): 19 s on 16 vCPUs (Intel Xeon).", "Our DFT code, r²SCAN+SOC single point with density of states (18 atoms, 4×4×4 k-mesh, 8×8×8 k-mesh for the density of states): 52 s on 16 vCPUs (Intel Xeon).", "Together these used 75 vCPU-minutes."]}}